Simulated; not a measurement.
{"formula": "Ca3SiO4Cl2", "space_group": "P2_1/c", "property": "electric field gradients and quadrupole couplings", "method": {"name": "r²SCAN", "program": "dft", "known_error": "In our tests on 74 crystals, 83 quadrupole couplings of various elements lay typically 10% from the measured ones, and within 25% four times in five, though small ones can be far off."}, "notes": ["The gradients are for atoms at rest. Vzz is the tensor's principal value of largest size. A coupling is the size of eQVzz/h, for the isotope's tabulated quadrupole moment Q (Stone, IAEA, INDC(NDS)-0833, 2021). A site's number counts its element's sites in the structure's order.", "The remaining notes are on the crystal's structure and ground state.", "The gap in r²SCAN is typically 20 to 30% too narrow, by our tests."], "caution": "Some of these results are doubtful; see the notes after them.", "structure": {"cell": {"a": 9.806, "b": 6.716, "c": 10.853, "beta": 105.72}, "sites": [["Ca", "4e", 0.0732, 0.2179, 0.388], ["Ca", "4e", 0.3038, 0.7412, 0.4548], ["Ca", "4e", 0.4198, 0.0422, 0.7282], ["Si", "4e", 0.3805, 0.2498, 0.4699], ["O", "4e", 0.2664, 0.0833, 0.8939], ["O", "4e", 0.2793, 0.0695, 0.4957], ["O", "4e", 0.4842, 0.1975, 0.3799], ["O", "4e", 0.4849, 0.1878, 0.1086], ["Cl", "4e", 0.0087, 0.203, 0.6243], ["Cl", "4e", 0.2173, 0.6767, 0.6826]], "relaxed_in": "r²SCAN", "starting_structure": "a measured one from the Crystallography Open Database"}, "values": {"sites": {"Ca1": {"Vzz_1e21_V_per_m2": 4.56, "asymmetry": 0.85, "isotope": "43Ca", "quadrupole_coupling_size_MHz": 4.5, "highest_NQR_line_MHz": 0.89}, "Ca2": {"Vzz_1e21_V_per_m2": -5.56, "asymmetry": 0.5, "isotope": "43Ca", "quadrupole_coupling_size_MHz": 5.49, "highest_NQR_line_MHz": 1.14}, "Ca3": {"Vzz_1e21_V_per_m2": 4.95, "asymmetry": 0.28, "isotope": "43Ca", "quadrupole_coupling_size_MHz": 4.88, "highest_NQR_line_MHz": 1.04}, "Si": {"Vzz_1e21_V_per_m2": 1.82, "asymmetry": 0.32}, "O1": {"Vzz_1e21_V_per_m2": 3.49, "asymmetry": 0.28, "isotope": "17O", "quadrupole_coupling_size_MHz": 2.16, "highest_NQR_line_MHz": 0.639}, "O2": {"Vzz_1e21_V_per_m2": 3.52, "asymmetry": 0.44, "isotope": "17O", "quadrupole_coupling_size_MHz": 2.18, "highest_NQR_line_MHz": 0.632}, "O3": {"Vzz_1e21_V_per_m2": 3.82, "asymmetry": 0.36, "isotope": "17O", "quadrupole_coupling_size_MHz": 2.36, "highest_NQR_line_MHz": 0.692}, "O4": {"Vzz_1e21_V_per_m2": 3.73, "asymmetry": 0.39, "isotope": "17O", "quadrupole_coupling_size_MHz": 2.31, "highest_NQR_line_MHz": 0.673}, "Cl1": {"Vzz_1e21_V_per_m2": -3.0, "asymmetry": 0.27, "Vzz_axis": "towards a neighbouring Ca", "isotope": "35Cl", "quadrupole_coupling_size_MHz": 5.93, "highest_NQR_line_MHz": 3.0}, "Cl2": {"Vzz_1e21_V_per_m2": -1.57, "asymmetry": 0.31, "Vzz_axis": "at 67° to its shortest bond (to Ca)", "isotope": "35Cl", "quadrupole_coupling_size_MHz": 3.1, "highest_NQR_line_MHz": 1.58}}}, "ground_state": {"method": "r²SCAN", "program": "dft", "energy_above_hull_meV_per_atom": 0, "magnetic_order": "none"}, "notes_on_the_results": {"notes": ["By Löwdin's projections, Cl1's p orbital along the axis of Vzz holds 1.87 electrons, and the two across it 1.84 each on average; Cl2's p orbital along the axis of Vzz holds 1.88 electrons, and the two across it 1.84 each on average. These counts move charge from anions to cations, so they compare only between sites with like neighbours, and to about 0.03 electron. In our tests an imbalance of under 0.2 electron followed the gradient poorly.", "Where the asymmetry is near 1, Vzz's sign and axis say little."]}, "run_times": {"this_property": ["r²SCAN single point with electric field gradients (40 atoms, 60 k-points): 20 s on 16 vCPUs (AMD EPYC).", "r²SCAN single point (40 atoms, 60 k-points): 29 s on 16 vCPUs (AMD EPYC).", "Together these used 13 vCPU-minutes."]}}